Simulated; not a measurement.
{"formula": "NbMo2O6", "space_group": "P4_2nm", "property": "magnetic ground state among collinear orders", "method": {"name": "r²SCAN+U (U = 2.7 eV on Mo)", "program": "dft", "known_error": "On oxides and halides with a U in our tests, it told rightly whether a magnet has a net moment or is an antiferromagnet in 158 of 184, missed measured ordered moments by 0.3 μB on average, and gave an order to 10 of 11 that really have none. Its competing phases and elements may have used one too. Put on one zero, their energies agreed within 0.13 meV per atom in nine of ten, but about one magnetic run in fifty ended in another state."}, "notes": ["The moments are spins alone, and a site's is that within a sphere whose radius is about 0.4 of its atom's shortest bond. That holds only a third to three quarters of a 4d or 5d ion's spin.", "A label such as Mo1 counts that element's sites, in the structure's order.", "The gap in r²SCAN+U may be too narrow, but a U on Mo or W can also open a gap in a crystal that is really a metal.", "With a U, an order of the d orbitals can distort a crystal far more than it really does."], "caution": "Some of these results are doubtful; see the notes after them.", "structure": {"cell": {"a": 4.763, "c": 9.39}, "sites": [["Nb", "2a", 0, 0, 0], ["Mo", "2a", 0, 0, 0.3327], ["Mo", "2a", 0, 0, 0.6638], ["O", "4c", 0.1903, 0.1903, 0.1585], ["O", "4c", 0.2019, 0.2019, 0.8383], ["O", "4c", 0.2058, 0.2058, 0.4926]], "relaxed_in": "r²SCAN+U (U = 2.7 eV on Mo)", "starting_structure": "a calculated one from the Alexandria database"}, "values": {"magnetic_order": "antiferromagnetic", "kind_of_order_is_decided_in_this_method": true, "net_moment_μB_per_formula_unit": 0.0, "site_moments_μB": {"Mo1": [1.19, -1.19], "Mo2": [1.68, -1.68]}, "list_of_orders": [{"order": "the ground state's order (spins opposed in all of the Mo1–Mo2 pairs at 3.10 Å, none at 3.73 Å and none of the Mo1–Mo1 pairs at 4.77 Å)", "energy_meV_per_magnetic_atom": -46}, {"order": "spins opposed in all of the Mo1–Mo2 pairs at 3.10 Å, half at 3.73 Å and all of the Mo1–Mo1 pairs at 4.77 Å", "energy_meV_per_magnetic_atom": -39}, {"order": "spins opposed in all of the Mo1–Mo2 pairs at 3.10 Å, half at 3.73 Å and half of the Mo1–Mo1 pairs at 4.77 Å", "energy_meV_per_magnetic_atom": -24}, {"order": "spins opposed in all of the Mo1–Mo2 pairs at 3.10 Å, all at 3.73 Å and none of the Mo1–Mo1 pairs at 4.77 Å", "energy_meV_per_magnetic_atom": 0}]}, "ground_state": {"method": "r²SCAN+U", "program": "dft", "energy_above_hull_meV_per_atom": 10}, "notes_on_the_results": {"notes": ["By their coarse meshes of k-points, the list's energies can be several meV off.", "The crystal's relaxation began in space group P4_2/mnm with 18 atoms in the primitive cell, and didn't keep that symmetry.", "Spins are opposed in all of the Mo1–Mo2 pairs at 3.11 Å and in none at 3.72 Å. The spins form (001) layers 1.6 to 3.1 Å apart, two up and two down.", "This is the lowest state found from 15 collinear starts. The list's distances and energies, per Mo, are from rougher runs with fewer k-points, on the structure relaxed from parallel spins. With the two compared states relaxed and with the full k-points, this state lies 48 meV per Mo below the state that parallel spins led to. Some spins of a parallel start turned over by themselves, so there is no relaxed parallel state to compare with. The list leaves out further states, from −12.2 up.", "The electrons with a U may settle in several states, and this is the lowest that a search found in this cell. The orbitals with a U have less symmetry than the starting structure, and the atoms were free to follow. A run that starts from free atoms' orbitals, with high parallel spins, ends instead in a metal. That lies 4 meV per atom above the lowest state that a search of the orbitals finds, with both on a starting guess that a learned potential had relaxed and DFT hadn't.", "A U works against bonds between atoms of Mo or W, and favours moments in their place: in our tests with r²SCAN, it removed the pairs of MoO₂'s measured structure, and took the real La₂Mo₂O₇ from 9 to 67 meV per atom above the hull. Here such atoms have moments and lie near enough to bond, so those moments, the structure and any gap may be false, and the crystal may seem more stable than it is."]}}